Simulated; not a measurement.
{"material": "amorphous SiO₂/largely crystalline HfO₂ with an oxide layer of 75% Ce and 25% Ta", "family": "dipole layers between amorphous silica and largely crystalline hafnia", "design": {"dopant": "Ce", "codopant": "Ta", "share": 25}, "added_cations_1e14_per_cm2": {"Ce": 5.44, "Ta": 1.81}, "method": "Learned potentials made this structure. NEP89 quenched the two films, and PET-MAD relaxed them, and then, with every mass set to 25 u, melted the middle of the stack at 5000 K, held it at 3200 K for 4.5 ps, cooled it to 1400 K in 9 ps and then to 100 K, and relaxed it. r²SCAN at 500 eV (PAW, Γ point, dipole correction) then relaxed it for up to 12 steps, towards 0.12 eV/Å. Atoms tagged 0 stayed where the potentials put them, and those tagged 2 moved as one body. The undoped stacks' and crystalline oxides' values were calculated beforehand in the DFT code, with the same PAW files. A threshold shift is the vacuum step of a blank, which is the same stack with a layer of HfO₂, less this stack's.", "check_against_measurements": "This method missed its check: for six elements, differences between mean shifts were 0.32 V off, where 0.25 was allowed and predicting no change gives 0.44. That supports a large change's direction, and not its size. The other quantities are unchecked. No measured shift was compared for Ce.", "limits": "There is no silicon channel, gate metal or fixed charge, and the layer was put at the interface by hand. The potentials have no explicit long-range electrostatics. PET-MAD's energies favour large dipoles more than r²SCAN's do, so it probably exaggerates differences between layers. The slab's free faces can set its gap. The melt's height is fixed by an assumed volume for each oxide, which the added thickness mostly repeats.", "note": "This is one small glass. Its step scatters from glass to glass by 0.6 to 1.2 V, depending on the layer, so only the mean of many is a prediction. A state's shares are as the DFT code divides it among the atoms, and another division would give other shares.", "zero_of_the_shifts": "The blank only adds HfO₂ to HfO₂, which should shift nothing, yet its vacuum step lies 0.26 ± 0.05 V from that of the stack with no layer, for an unknown cause. So the zero of these shifts is unsure by about that much, and those from the blank were mostly more negative than the measured ones.", "threshold_shift_of_all_cells_V": {"mean": -0.373, "standard_error": 0.055, "cells": 120, "mean_from_the_stack_with_no_layer": -0.098}, "r2SCAN": {"vacuum_step_hafnia_less_silica_eV": 0.034, "slab_gap_eV": 0.535, "highest_filled_state_shares": {"O": 0.95, "Si": 0.0, "Hf": 0.05, "Ce": 0.0, "Ta": 0.0}, "lowest_empty_state_shares": {"O": 0.03, "Si": 0.0, "Hf": 0.0, "Ce": 0.97, "Ta": 0.0}, "threshold_shift_V": -0.801, "largest_force_left_eV_per_angstrom": 0.075, "dopants": {"Ce": {"effective_coordination_number": 4.39, "oxygen_bond_angstrom": 2.193, "share_of_its_oxygens_on_Si": 0.39, "share_of_its_oxygens_on_Hf": 0.61}, "Ta": {"effective_coordination_number": 4.82, "oxygen_bond_angstrom": 1.926, "share_of_its_oxygens_on_Si": 0.09, "share_of_its_oxygens_on_Hf": 0.73}}, "Si_O_Si_bridges": 42, "oxygens_on_one_Si": 12, "O_O_bonds": 0}, "structure_from_the_learned_potentials": {"cell_angstrom": [10.5, 10.5, 30.0], "elements": "O Si Si O O Si Si O O Si O O O O O O Si Si O O O O O Si O O O O O Si O O Si Si Si O O O O O Si O Si O O Si O Si O O O O O O Si Si Si O Si O Si O O O O O Si Si Si O O O O O Hf O O O O O Hf O Hf O Hf O O O O Hf O O O O O Hf O Hf Hf O Hf O O Hf Hf O O O O Hf O O Hf O O Hf Hf O Hf Hf O Hf Hf O O O Hf O O O O Hf O Hf O O Hf Hf O O O O O O O O O O O Ce O O O Ce Ce Ta O O O O O Ce Ce O O Ta Ce O O", "tags": "1000100101101101111100110000111110100111001011001001100111001011001001112222122121212212112222211222212112121122122112121111112121122112221111111111111111111111111111111", "positions_angstrom": [[2.404, 2.05, 10.89], [0.858, 0.258, 6.856], [0.683, 7.931, 6.508], [0.767, 7.976, 8.138], [4.728, 8.298, 11.966], [5.648, 7.048, 6.762], [1.409, 3.101, 6.921], [4.663, 5.08, 10.183], [6.904, 7.275, 5.71], [3.936, 1.345, 10.896], [0.156, 0.52, 12.435], [8.52, 2.298, 8.383], [9.734, 8.023, 13.61], [6.5, 1.671, 17.412], [2.857, 6.079, 8.227], [4.642, 1.184, 12.323], [1.384, 7.181, 11.279], [6.572, 7.219, 14.669], [1.175, 10.289, 14.842], [1.757, 8.523, 10.436], [10.346, 3.455, 6.662], [1.143, 9.414, 5.974], [4.784, 2.396, 9.959], [0.105, 0.754, 14.088], [4.306, 6.373, 6.106], [8.108, 4.556, 7.162], [7.948, 8.412, 7.794], [8.141, 2.042, 5.91], [0.051, 1.301, 9.914], [9.24, 2.361, 9.842], [10.449, 6.55, 10.959], [2.526, 6.078, 10.829], [4.765, 8.945, 10.478], [8.178, 8.204, 6.174], [7.945, 4.812, 13.284], [1.36, 10.481, 8.378], [1.685, 6.778, 5.98], [3.889, 10.326, 10.266], [6.233, 9.346, 9.794], [8.078, 7.463, 11.575], [8.206, 0.493, 6.464], [6.148, 6.028, 7.91], [8.862, 6.242, 10.89], [6.993, 0.261, 7.558], [1.778, 7.303, 12.833], [9.589, 0.161, 11.251], [1.627, 2.932, 8.508], [8.802, 3.104, 6.987], [10.005, 9.511, 10.112], [5.395, 8.51, 7.492], [6.852, 3.969, 9.413], [8.39, 4.934, 11.725], [4.242, 7.679, 9.589], [9.749, 0.4, 6.978], [2.838, 5.842, 6.633], [1.169, 2.513, 9.983], [8.408, 8.459, 12.821], [9.293, 5.262, 14.116], [6.639, 9.308, 8.227], [1.596, 1.596, 6.288], [5.599, 3.729, 10.45], [2.412, 4.269, 6.348], [8.371, 9.928, 12.125], [8.463, 1.495, 10.968], [9.667, 7.594, 5.984], [8.064, 9.692, 5.469], [3.635, 6.202, 9.628], [0.899, 9.18, 9.229], [7.376, 5.182, 8.479], [8.43, 6.04, 9.346], [4.048, 8.709, 17.074], [10.337, 3.559, 10.238], [4.555, 6.779, 22.72], [4.225, 8.529, 24.531], [3.076, 10.279, 24.105], [7.034, 5.029, 24.484], [0.579, 5.209, 20.928], [9.478, 8.532, 24.528], [7.077, 10.282, 22.525], [2.996, 4.908, 17.342], [0.413, 1.529, 22.998], [0.481, 2.302, 14.477], [5.67, 5.028, 23.006], [4.174, 2.922, 18.696], [3.08, 3.279, 24.102], [1.782, 5.034, 24.481], [0.523, 6.71, 18.867], [7.082, 6.773, 22.523], [3.554, 0.003, 19.143], [7.222, 10.206, 20.324], [4.553, 3.279, 22.712], [4.551, 10.282, 22.72], [9.804, 6.783, 22.715], [1.78, 1.529, 24.471], [9.477, 5.034, 24.531], [1.898, 10.07, 20.394], [0.7, 1.22, 20.601], [8.333, 6.78, 24.108], [5.668, 1.531, 23.01], [9.475, 1.525, 24.526], [8.331, 3.28, 24.113], [3.172, 8.413, 20.604], [1.827, 3.283, 22.518], [9.955, 4.954, 19.385], [2.013, 6.667, 20.363], [7.083, 3.28, 22.527], [3.212, 5.132, 20.452], [9.803, 3.283, 22.723], [8.943, 3.024, 19.596], [10.264, 1.696, 18.836], [9.797, 10.279, 22.71], [7.036, 8.529, 24.477], [9.481, 3.387, 15.375], [1.827, 10.276, 22.518], [1.832, 6.779, 22.518], [7.177, 3.461, 20.421], [7.242, 6.756, 20.455], [4.222, 1.534, 24.531], [4.576, 8.536, 19.141], [3.079, 6.778, 24.106], [0.584, 8.537, 20.856], [3.603, 6.756, 16.46], [9.848, 8.402, 18.886], [3.803, 1.189, 16.583], [9.051, 0.583, 14.574], [8.4, 8.438, 20.331], [0.418, 5.033, 23.004], [0.649, 3.58, 18.489], [1.784, 8.531, 24.475], [8.407, 5.131, 20.783], [8.797, 0.227, 19.14], [8.331, 10.279, 24.107], [7.033, 1.534, 24.486], [4.482, 5.0, 19.002], [5.905, 8.572, 20.865], [4.224, 5.025, 24.526], [0.417, 8.533, 23.0], [5.665, 8.53, 23.006], [6.536, 4.281, 18.674], [6.325, 1.56, 20.678], [3.423, 6.868, 18.614], [1.746, 7.664, 16.124], [9.294, 1.961, 16.887], [9.164, 9.023, 17.109], [6.711, 5.84, 13.722], [5.295, 5.571, 16.811], [0.983, 9.605, 18.604], [1.311, 1.343, 17.47], [5.826, 5.043, 20.893], [2.108, 3.198, 16.804], [7.345, 7.11, 16.057], [8.494, 6.45, 18.619], [2.954, 5.772, 14.616], [2.2, 9.951, 16.682], [3.986, 6.508, 12.999], [4.84, 1.272, 18.117], [6.045, 10.019, 18.674], [7.138, 8.474, 13.832], [6.039, 3.587, 11.974], [6.395, 0.755, 14.833], [8.243, 4.491, 16.594], [6.688, 1.421, 13.085], [7.994, 0.218, 16.588], [0.535, 4.605, 15.862], [4.959, 7.395, 14.823], [7.118, 5.685, 17.382], [0.512, 6.617, 14.721], [7.899, 3.293, 13.898], [5.933, 6.866, 18.903]]}, "structure_after_r2SCAN": {"cell_angstrom": [10.5, 10.5, 30.0], "elements": "O Si Si O O Si Si O O Si O O O O O O Si Si O O O O O Si O O O O O Si O O Si Si Si O O O O O Si O Si O O Si O Si O O O O O O Si Si Si O Si O Si O O O O O Si Si Si O O O O O Hf O O O O O Hf O Hf O Hf O O O O Hf O O O O O Hf O Hf Hf O Hf O O Hf Hf O O O O Hf O O Hf O O Hf Hf O Hf Hf O Hf Hf O O O Hf O O O O Hf O Hf O O Hf Hf O O O O O O O O O O O Ce O O O Ce Ce Ta O O O O O Ce Ce O O Ta Ce O O", "tags": "1000100101101101111100110000111110100111001011001001100111001011001001112222122121212212112222211222212112121122122112121111112121122112221111111111111111111111111111111", "positions_angstrom": [[2.398, 2.098, 10.896], [0.858, 0.258, 6.856], [0.683, 7.931, 6.508], [0.767, 7.976, 8.138], [4.677, 8.335, 11.944], [5.648, 7.048, 6.762], [1.409, 3.101, 6.921], [4.662, 5.109, 10.154], [6.904, 7.275, 5.71], [3.932, 1.382, 10.904], [0.126, 0.709, 12.37], [8.52, 2.298, 8.383], [9.685, 8.244, 13.503], [6.49, 2.086, 17.286], [2.857, 6.079, 8.227], [4.652, 1.233, 12.32], [1.368, 7.189, 11.276], [6.497, 7.472, 14.535], [1.031, 10.643, 14.811], [1.757, 8.524, 10.435], [10.346, 3.455, 6.662], [1.143, 9.414, 5.974], [4.781, 2.423, 9.954], [-0.002, 1.08, 13.983], [4.306, 6.373, 6.106], [8.108, 4.556, 7.162], [7.948, 8.412, 7.794], [8.141, 2.042, 5.91], [0.014, 1.359, 9.892], [9.226, 2.466, 9.834], [10.438, 6.559, 10.953], [2.517, 6.091, 10.83], [4.73, 8.98, 10.458], [8.178, 8.204, 6.174], [7.824, 5.004, 13.245], [1.36, 10.481, 8.378], [1.685, 6.778, 5.98], [3.866, 10.368, 10.26], [6.206, 9.364, 9.787], [8.074, 7.565, 11.458], [8.206, 0.493, 6.464], [6.148, 6.028, 7.91], [8.846, 6.298, 10.848], [6.993, 0.261, 7.558], [1.738, 7.317, 12.831], [9.601, 0.29, 11.176], [1.627, 2.932, 8.508], [8.802, 3.104, 6.987], [10.025, 9.563, 10.106], [5.395, 8.51, 7.492], [6.852, 3.969, 9.413], [8.296, 5.022, 11.684], [4.214, 7.709, 9.574], [9.749, 0.4, 6.978], [2.838, 5.842, 6.633], [1.163, 2.55, 9.986], [8.367, 8.604, 12.674], [9.162, 5.534, 14.031], [6.639, 9.308, 8.227], [1.596, 1.596, 6.288], [5.582, 3.762, 10.444], [2.412, 4.269, 6.348], [8.352, 10.064, 11.992], [8.442, 1.645, 10.964], [9.667, 7.594, 5.984], [8.064, 9.692, 5.469], [3.625, 6.227, 9.627], [0.899, 9.18, 9.229], [7.376, 5.182, 8.479], [8.452, 6.048, 9.303], [4.035, 9.079, 16.97], [10.358, 3.627, 10.219], [4.542, 7.192, 22.597], [4.212, 8.942, 24.408], [3.063, 10.692, 23.982], [7.021, 5.442, 24.362], [0.578, 5.612, 20.786], [9.465, 8.945, 24.405], [7.063, 10.696, 22.402], [2.954, 5.3, 17.324], [0.4, 1.942, 22.876], [0.372, 2.642, 14.288], [5.656, 5.441, 22.884], [4.185, 3.32, 18.65], [3.066, 3.692, 23.98], [1.768, 5.448, 24.358], [0.538, 7.099, 18.726], [7.069, 7.186, 22.4], [3.594, 0.403, 19.061], [7.226, 10.6, 20.225], [4.539, 3.692, 22.589], [4.538, 10.695, 22.598], [9.79, 7.196, 22.592], [1.767, 1.942, 24.348], [9.464, 5.448, 24.409], [1.915, 10.467, 20.289], [0.711, 1.606, 20.445], [8.319, 7.192, 23.985], [5.654, 1.944, 22.887], [9.462, 1.938, 24.404], [8.318, 3.693, 23.99], [3.176, 8.814, 20.499], [1.814, 3.696, 22.396], [9.947, 5.353, 19.262], [2.018, 7.059, 20.263], [7.07, 3.693, 22.404], [3.227, 5.542, 20.387], [9.79, 3.696, 22.6], [8.956, 3.41, 19.502], [10.25, 2.082, 18.721], [9.784, 10.692, 22.587], [7.023, 8.942, 24.354], [9.402, 3.666, 15.306], [1.814, 10.689, 22.395], [1.818, 7.192, 22.396], [7.196, 3.857, 20.318], [7.25, 7.163, 20.352], [4.208, 1.947, 24.408], [4.587, 8.934, 19.051], [3.066, 7.191, 23.983], [0.581, 8.948, 20.716], [3.598, 7.098, 16.416], [9.871, 8.786, 18.815], [3.79, 1.593, 16.542], [8.918, 0.952, 14.412], [8.401, 8.843, 20.232], [0.405, 5.446, 22.881], [0.624, 3.969, 18.325], [1.771, 8.944, 24.352], [8.413, 5.534, 20.659], [8.804, 0.602, 19.024], [8.317, 10.692, 23.984], [7.02, 1.946, 24.363], [4.498, 5.385, 18.954], [5.905, 8.987, 20.734], [4.21, 5.438, 24.403], [0.404, 8.946, 22.877], [5.652, 8.944, 22.884], [6.555, 4.66, 18.569], [6.318, 1.956, 20.507], [3.443, 7.263, 18.532], [1.78, 7.993, 15.928], [9.264, 2.269, 16.777], [9.171, 9.358, 17.019], [6.576, 6.05, 13.626], [5.288, 5.924, 16.736], [1.042, 9.961, 18.467], [1.296, 1.724, 17.338], [5.834, 5.45, 20.76], [2.122, 3.58, 16.733], [7.328, 7.418, 15.886], [8.5, 6.867, 18.513], [3.013, 5.889, 14.637], [2.201, 10.314, 16.57], [3.946, 6.56, 13.013], [4.864, 1.68, 18.06], [6.078, 10.412, 18.538], [7.059, 8.669, 13.622], [5.994, 3.665, 11.976], [6.331, 0.833, 14.838], [8.344, 4.901, 16.578], [6.721, 1.531, 13.102], [7.92, 0.519, 16.546], [0.496, 4.917, 15.71], [4.893, 7.668, 14.716], [7.122, 6.061, 17.311], [0.384, 6.882, 14.737], [7.758, 3.531, 13.944], [5.96, 7.274, 18.776]]}, "run_times": ["melt and quench of 2 cells with the learned potential PET-MAD, 64 runs (169 atoms): 2,068 to 5,326 s each on 4 vCPUs (AMD EPYC, Intel Xeon).", "r²SCAN relaxation, 127 runs (169 atoms): 461 to 5,617 s each on 16 vCPUs (AMD EPYC, Intel Xeon).", "HSE06 single point, 4 runs (169 atoms): 771 to 1,297 s each on 16 vCPUs (AMD EPYC, Intel Xeon)."]}